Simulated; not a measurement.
{"formula": "HfOsSi", "space_group": "Ima2", "property": "relaxed structure and formation energy", "method": {"name": "r²SCAN", "program": "dft", "known_error": "On alloys and other crystals with few anions or none in our tests, it missed measured formation enthalpies by 0.05 eV per atom and volumes by 1.5% on average. Its competing phases and elements may have used any of our builds. Put on one zero, their energies agreed within 0.13 meV per atom in nine of ten, but about one magnetic run in fifty ended in another state."}, "notes": ["A learned potential took the relaxation's first steps, and DFT finished it. No distortion of lower symmetry was looked for, except any that an order of spins or orbitals brings, so the crystal may be unstable against one.", "The values with spin–orbit coupling rest on a further run, with no atom moved. All the others leave it out.", "The hull is built from a list of measured and predicted phases of these elements, in the same method. Most of those were relaxed by a learned potential and then loosely by DFT, which in a few left the potential's cell as it was.", "In our tests the cohesive energies of 22 transition metals missed by 0.4 eV per atom on average, and a compound carries its elements' errors in proportion.", "The states at the Fermi level are averaged over about 0.1 eV.", "A label such as Hf1 counts that element's sites, in the structure's order.", "The formation energy is relative to hcp Hf, hcp Os and diamond Si."], "values": {"formation_energy_eV_per_atom": -0.906, "energy_above_hull_meV_per_atom": 0, "cohesive_energy_eV_per_atom": 7.29, "band_gap_eV": 0.0, "states_at_fermi_level_per_eV_per_atom": 0.26, "unenhanced_sommerfeld_coefficient_mJ_per_K2_per_mol_of_atoms": 0.6, "density_g_per_cm3": 14.13, "volume_Å3_per_atom": 15.55, "magnetic_order": "none", "formation_energy_with_spin_orbit_eV_per_atom": -0.903, "band_gap_with_spin_orbit_eV": 0.0, "states_at_fermi_level_with_spin_orbit_per_eV_per_atom": 0.27, "dimensions_of_bonding": 3, "is_polar": true, "nearest_neighbours_Å": {"Os–Si": 2.46, "Hf–Si": 2.7}, "neighbours": {"Hf1": "5 Si (2 at 2.70, 2 at 2.72 and 1 at 2.74 Å), 6 Os (2 at 2.88, 2 at 2.94 and 2 at 3.15 Å) and 3 Hf (1 at 3.30, 1 at 3.40 and 1 at 3.42 Å)", "Hf2": "5 Si (2 at 2.70, 1 at 2.71 and 2 at 2.73 Å), 6 Os (2 at 2.89, 2 at 3.12 and 2 at 3.28 Å) and 4 Hf (1 at 3.30, 2 at 3.39 and 1 at 3.42 Å) [1 more Si at 3.41 Å]", "Hf3": "5 Si (2 at 2.70, 2 at 2.72 and 1 at 2.90 Å), 6 Os (2 at 2.85, 2 at 2.86 and 2 at 2.93 Å) and 4 Hf (1 at 3.40, 2 at 3.53 and 1 at 3.59 Å)", "Os1": "4 Si (2 at 2.52 and 2 at 2.55 Å), 2 Os at 2.85 Å and 6 Hf (2 at 2.88, 2 at 2.93 and 2 at 3.12 Å)", "Os2": "4 Si (1 at 2.46, 1 at 2.49 and 2 at 2.53 Å), 6 Hf at 2.85 to 3.28 Å and 2 Os at 2.85 and 2.87 Å", "Si1": "6 Os (2 at 2.46, 2 at 2.49 and 2 at 2.52 Å) and 3 Hf (1 at 2.71, 1 at 2.74 and 1 at 2.90 Å)", "Si2": "3 Os (2 at 2.53 and 1 at 2.55 Å) and 6 Hf (3 at 2.70, 2 at 2.72 and 1 at 2.73 Å)"}, "shortest_distances_of_other_pairs_Å": {"Si–Si": 3.6}, "lowest_mixture_of_other_formulas": [{"formula": "Hf4Os7Si6", "space_group": "Im-3m", "share_of_atoms": 0.472, "formation_energy_eV_per_atom": -0.711, "structure_is_from": "Alexandria"}, {"formula": "Hf2OsSi2", "space_group": "P4/mbm", "share_of_atoms": 0.417, "formation_energy_eV_per_atom": -0.886, "structure_is_from": "OQMD"}, {"formula": "HfOs", "space_group": "Pm-3m", "share_of_atoms": 0.111, "formation_energy_eV_per_atom": -0.773, "structure_is_from": "the Materials Project"}], "energy_above_that_mixture_meV_per_atom": -115}, "structure": {"cell": {"a": 7.383, "b": 11.429, "c": 6.633}, "sites": [["Hf", "4b", 0.25, 0.0032, 0], ["Hf", "4b", 0.25, 0.2201, 0.3556], ["Hf", "4b", 0.25, 0.6976, 0.8781], ["Os", "4a", 0, 0, 0.3337], ["Os", "8c", 0.0271, 0.6243, 0.2049], ["Si", "4b", 0.25, 0.0252, 0.5888], ["Si", "8c", 0.0063, 0.6674, 0.5789]], "relaxed_in": "r²SCAN", "before_relaxation": {"source": "a calculated one from the Materials Project", "space_group": "Ima2", "cell": {"a": 7.375, "b": 11.424, "c": 6.633}, "sites": [["Hf", "4b", 0.25, 0.0033, 0], ["Hf", "4b", 0.25, 0.2206, 0.3548], ["Hf", "4b", 0.25, 0.6973, 0.8782], ["Os", "4a", 0, 0, 0.333], ["Os", "8c", 0.0276, 0.6247, 0.2052], ["Si", "4b", 0.25, 0.0259, 0.5898], ["Si", "8c", 0.0065, 0.6675, 0.5787]]}}, "notes_on_the_results": {"notes": ["Another structure of this formula, one built by analogy with a form of ZrOsSi, in space group Pnma, lies 9 meV per atom above the crystal.", "The relaxed crystal is itself among the listed phases, one from the Materials Project, and the Materials Project or the COD lists a sample in its space group.", "No lower state came from starting with parallel or opposed spins.", "Its electrons could fill whole bands, but these overlap the next by at least 0.74 eV."]}, "run_times": {"relaxation_and_ground_state": ["r²SCAN single point, 2 runs (18 atoms): 27 s (128 k-points, light settings) and 35 s (32 k-points, spin-polarised) on 4 vCPUs (AMD EPYC).", "r²SCAN single point, 9 runs: from 20 s (18 atoms, 128 k-points, spin-polarised, light settings) to 89 s (36 atoms, 64 k-points, spin-polarised, light settings) on 16 vCPUs (AMD EPYC), summing to 5.9 min.", "r²SCAN relaxation (18 atoms, 144 k-points, 7 steps): 28 s on 16 vCPUs (AMD EPYC).", "r²SCAN single point with band energies (18 atoms, 180 k-points, bands at 141 k-points): 38 s on 16 vCPUs (AMD EPYC).", "r²SCAN single point with density of states (18 atoms, 75 k-points, 600-point k-mesh for the density of states): 24 s on 16 vCPUs (AMD EPYC).", "r²SCAN+SOC single point with density of states (18 atoms, 75 k-points, 600-point k-mesh for the density of states): 95 s on 16 vCPUs (AMD EPYC).", "Together these used 2.5 vCPU-hours."]}}